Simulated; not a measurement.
{"formula": "Sr2LaTa3O11", "space_group": "Immm", "property": "electric field gradients and quadrupole couplings", "method": {"name": "r²SCAN", "program": "dft", "known_error": "In our tests on 74 crystals, 83 quadrupole couplings of various elements lay typically 10% from the measured ones, and within 25% four times in five, though small ones can be far off."}, "notes": ["The gradients are for atoms at rest. Vzz is the tensor's principal value of largest size. A coupling is the size of eQVzz/h, for the isotope's tabulated quadrupole moment Q (Stone, IAEA, INDC(NDS)-0833, 2021). A site's number counts its element's sites in the structure's order.", "Spin–orbit coupling is left out, which can move the gradients at and beside Ta. In our tests it moved some heavy elements' by next to nothing, and Bi's in Bi₂Se₃ by over half.", "The remaining notes are on the crystal's structure and ground state.", "In a wide-gap oxide of Ti, V, Nb, Ta, Mo or W, the gap in r²SCAN is typically 0 to 15% below the measured edge of absorption, by our tests."], "caution": "Some of these results are doubtful; see the notes after them.", "values": {"sites": {"Sr": {"Vzz_1e21_V_per_m2": 10.8, "asymmetry": 0.63, "isotope": "87Sr", "quadrupole_coupling_size_MHz": 79.8, "highest_NQR_line_MHz": 12.9}, "La": {"Vzz_1e21_V_per_m2": 9.45, "asymmetry": 0.7, "Vzz_axis": "along b (towards a neighbouring O)", "isotope": "139La", "quadrupole_coupling_size_MHz": 47.1, "highest_NQR_line_MHz": 9.56}, "Ta1": {"Vzz_1e21_V_per_m2": -19.6, "asymmetry": 0.64, "isotope": "181Ta", "quadrupole_coupling_size_MHz": 1502, "highest_NQR_line_MHz": 308}, "Ta2": {"Vzz_1e21_V_per_m2": 10.6, "asymmetry": 0.71, "isotope": "181Ta", "quadrupole_coupling_size_MHz": 815, "highest_NQR_line_MHz": 165}, "O1": {"Vzz_1e21_V_per_m2": -2.21, "asymmetry": 0.02, "isotope": "17O", "quadrupole_coupling_size_MHz": 1.37, "highest_NQR_line_MHz": 0.411}, "O2": {"Vzz_1e21_V_per_m2": 2.98, "asymmetry": 0.28, "isotope": "17O", "quadrupole_coupling_size_MHz": 1.85, "highest_NQR_line_MHz": 0.546}, "O3": {"Vzz_1e21_V_per_m2": -1.37, "asymmetry": 0.82, "isotope": "17O", "quadrupole_coupling_size_MHz": 0.847, "highest_NQR_line_MHz": 0.231}, "O4": {"Vzz_1e21_V_per_m2": -1.82, "asymmetry": 0.72, "isotope": "17O", "quadrupole_coupling_size_MHz": 1.13, "highest_NQR_line_MHz": 0.313}}}, "structure": {"cell": {"a": 3.956, "b": 5.705, "c": 21.595}, "sites": [["Sr", "4i", 0, 0, 0.2962], ["La", "2b", 0, 0.5, 0.5], ["Ta", "2d", 0.5, 0, 0.5], ["Ta", "4i", 0, 0, 0.1356], ["O", "2c", 0.5, 0.5, 0], ["O", "4j", 0.5, 0, 0.1207], ["O", "8l", 0, 0.2366, 0.0596], ["O", "8l", 0, 0.2377, 0.1948]], "relaxed_in": "r²SCAN", "starting_structure": "a calculated one from the Materials Project"}, "ground_state": {"method": "r²SCAN", "program": "dft", "energy_above_hull_meV_per_atom": 23, "magnetic_order": "none"}, "notes_on_the_results": {"notes": ["Where the asymmetry is near 1, Vzz's sign and axis say little."]}, "run_times": {"this_property": ["r²SCAN single point with electric field gradients (17 atoms, 160 k-points): 21 s on 4 vCPUs (Intel Xeon)."]}}